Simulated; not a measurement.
{"formula": "Mg2Ir5B2As", "space_group": "P4/mbm", "property": "Seebeck coefficient against doping and temperature", "of": {"carriers": "electrons"}, "method": {"name": "Boltzmann equation at a constant relaxation time, on r²SCAN's bands with spin–orbit coupling", "program": "The DFT code and BoltzTraP2 26.3.1", "known_error": "In our tests on six undoped semimetals at 300 K, it had the wrong sign in four, and missed the measured coefficients by 9 to 177 μV/K. In later tests with the DFT code on ScAs and WSi₂, whose bands overlap by over 1 eV, it had the right signs, and missed their small coefficients by up to 7 μV/K. Our only test on a doped crystal whose bands overlap by over 0.1 eV in r²SCAN was Cu₃SbSe₄, which is really a semiconductor, and there it missed measured coefficients by up to 340 μV/K. Our checks add no k-points between the lines that a note describes, so a value can occasionally be off by several times what they show, above all where many bands cross near an edge, as in a supercell."}, "notes": ["Each mass is that of one parabolic band with as many electrons and the same conductivity or Seebeck coefficient. Those are of the electrons alone, and count the undoped crystal's own among them.", "The values without an axis are for grains of all orientations side by side.", "While one sign of carrier conducts, the coefficient depends on how the relaxation time changes with energy, and not on its length. The second set of values has scattering in proportion to the density of states, which in doped crystals missed measurements by more, nearly always falling short, and sometimes had the wrong sign. Among undoped semimetals it had the measured sign in CoSi, NbP, NbAs, TaAs and ScAs, but on r²SCAN's bands not in Fe₂VAl.", "Doping only moves the Fermi level in the static crystal's bands, which is crude at 10²¹ per cm³. Phonon drag and polarons are left out, and whether the crystal can be so doped or so heated isn't calculated."], "caution": "Some of these results are doubtful; see the notes after them.", "structure": {"cell": {"a": 9.393, "c": 2.963}, "sites": [["Mg", "4g", 0.1747, 0.6747, 0], ["Ir", "2c", 0, 0.5, 0.5], ["Ir", "8j", 0.0734, 0.215, 0.5], ["B", "4g", 0.3748, 0.8748, 0], ["As", "2a", 0, 0, 0]], "relaxed_in": "r²SCAN", "starting_structure": "a calculated one from the Materials Project"}, "values": {"net_doping_per_cm3": [1e+18, 1e+19, 1e+20, 1e+21], "seebeck_coefficient_microvolt_per_K": {"300 K": [-3, -3, -3, -3], "600 K": [-5, -5, -5, -4], "900 K": [-5, -5, -5, -2]}, "seebeck_coefficient_with_scattering_by_density_of_states_microvolt_per_K": {"300 K": [-14, -14, -14, -10], "600 K": [-14, -14, -14, -13], "900 K": [-9, -9, -9, -8]}, "seebeck_coefficient_by_axis_microvolt_per_K": {"a": {"300 K": [-6, -6, -6, -6], "600 K": [-9, -9, -9, -7], "900 K": [-8, -8, -8, -4]}, "c": {"300 K": [-1, -1, -2, -2], "600 K": [-3, -3, -3, -2], "900 K": [-4, -4, -3, -1]}}, "conductivity_over_relaxation_time_1e18_per_ohm_m_s": {"300 K": [250, 250, 250, 260], "600 K": [250, 250, 250, 260], "900 K": [250, 250, 250, 250]}, "conductivity_over_relaxation_time_by_axis_1e18_per_ohm_m_s": {"a": {"300 K": [120, 120, 120, 130], "600 K": [120, 120, 120, 120], "900 K": [120, 120, 120, 120]}, "c": {"300 K": [510, 510, 510, 520], "600 K": [510, 510, 510, 520], "900 K": [510, 510, 510, 510]}}, "undoped_seebeck_coefficient_microvolt_per_K": {"300 K": -3, "600 K": -5, "900 K": -5}, "undoped_seebeck_coefficient_with_scattering_by_density_of_states_microvolt_per_K": {"300 K": -14, "600 K": -14, "900 K": -9}, "undoped_seebeck_coefficient_by_axis_microvolt_per_K": {"a": {"300 K": -6, "600 K": -9, "900 K": -8}, "c": {"300 K": -1, "600 K": -3, "900 K": -4}}, "undoped_conductivity_over_relaxation_time_1e18_per_ohm_m_s": {"300 K": 250, "600 K": 250, "900 K": 250}, "undoped_conductivity_over_relaxation_time_by_axis_1e18_per_ohm_m_s": {"a": {"300 K": 120, "600 K": 120, "900 K": 120}, "c": {"300 K": 510, "600 K": 510, "900 K": 510}}, "undoped_carriers_of_each_sign_per_cm3": {"300 K": 2.9e+21, "600 K": 2.9e+21, "900 K": 2.9e+21}, "fermi_level_above_the_conduction_band_bottom_eV": {"300 K": [0.56, 0.56, 0.56, 0.61], "600 K": [0.56, 0.56, 0.57, 0.61], "900 K": [0.56, 0.56, 0.57, 0.61]}, "conductivity_mass_in_electron_masses": {"300 K": [0.61, 0.61, 0.61, 0.64], "600 K": [0.61, 0.61, 0.62, 0.66], "900 K": [0.63, 0.63, 0.64, 0.68]}, "seebeck_mass_in_electron_masses": {"300 K": [1.3, 1.3, 1.3, 1.2], "600 K": [1.1, 1.1, 1.1, 1.0], "900 K": [1.1, 1.1, 1.1, 0.93]}, "highest_power_factor_over_relaxation_time_1e10_W_per_m_K2_s": {"300 K": null, "600 K": 0.63, "900 K": 0.65}, "doping_at_that_power_factor_per_cm3": {"300 K": null, "600 K": 1e+17, "900 K": 1e+17}, "seebeck_coefficient_at_that_power_factor_microvolt_per_K": {"300 K": null, "600 K": -5, "900 K": -5}, "overlap_of_these_bands_eV": 1.01}, "ground_state": {"method": "r²SCAN", "program": "dft", "energy_above_hull_meV_per_atom": 22, "magnetic_order": "none"}, "notes_on_the_results": {"notes": ["The undoped crystal's own electrons and holes change the coefficient by 10 μV/K or more up to 10²¹ per cm³ at 300 K, up to 10²¹ at 600 K and up to 10²¹ at 900 K, and the second set's often at heavier doping and lower temperature too. Those values hang on the overlap, and on giving electrons and holes the same relaxation time. r²SCAN can close a real gap.", "The bands have an overlap of 1.01 eV, against an overlap of 1.09 eV without spin–orbit coupling. A narrow gap or an overlap can change much with the method, and these results with it.", "Within 0.3 eV of their bottom, the conduction bands have minima at a point near k = (0, 0, 0.18) (2 valleys) and at a point near k = (0.4, 0.29, 0.33) (8 valleys, 0.29 eV higher). Here k is in the reciprocal axes of the conventional cell. Valleys with a barrier of under 15 meV between them count as one. Where two bands cross, the interpolation can make the crossing look like a valley.", "The sums count the calculated bands' states within 1.2 eV of the band edges, with BoltzTraP2's limit on the Fermi function's argument (fd._FD_XMAX) set to 60. For the second set, our script finds the mean squared velocity at each energy in bins of 0.005 meV, on up to eight randomly shifted k-meshes.", "BoltzTraP2 interpolated the bands from 1,524 k-points that symmetry leaves distinct, and misses further points in and around the overlap by about 5 meV. The crystal's lattice planes lie up to 9.4 Å apart, so each k-point near a band edge was put on a line of 12 across the zone, at right angles to those planes. As a check, the sums were repeated with lines of half as many, and on a coarser mesh of the interpolated bands, each time with other random shifts. That changes the given tables of Seebeck coefficients and conductivities by 1% or less, with a coefficient's size taken as at least 86 μV/K and at most 500. Any that it changes by over 5%, or doesn't give, is null, as is an axis's coefficient wherever its conductivity is. So is any mass or power factor that rests on one, or itself changes by over 10%, or whose best doping isn't settled.", "If the real crystal has a gap, even HSE06 may leave it too narrow or closed, since the structure was relaxed without one, which can move the bonds that set it.", "The undoped values hang on the overlap, and the coefficient above all on the assumption that electrons and holes have the same relaxation time.", "The highest power factor is sought among the dopings of 10¹⁷ to 10²¹ per cm³ that give the coefficient the carriers' own sign, and leave the Fermi level within 0.5 eV of the overlap. At 600 and 900 K it is still rising at one of those limits. At 600 and 900 K its coefficient is under 100 μV/K in size, so the carriers' own conduction of heat would leave a poor thermoelectric."]}, "run_times": {"this_property": ["r²SCAN+SOC single point with band energies, 6 runs (20 atoms, 224 k-points): from 34 s (bands at 27 k-points) to 99 s (bands at 130 k-points) on 16 vCPUs (AMD EPYC), summing to 8.3 min.", "r²SCAN+SOC single point with band energies, 6 runs (20 atoms, 224 k-points): from 2.1 min (bands at 149 k-points) to 5.7 min (bands at 148 k-points) on 16 vCPUs (Intel Xeon), summing to 24 min.", "BoltzTraP2, band interpolation and Boltzmann transport, 3 runs (20 atoms, 24 bands): from 52 s to 1.8 min (both of those: 1,524 irreducible k-points) on 4 vCPUs (Intel Xeon), summing to 3.9 min.", "BoltzTraP2, band interpolation and search for valleys (20 atoms, 24 bands, 638 irreducible k-points): 9 s on 4 vCPUs (Intel Xeon).", "Together these used 8.8 vCPU-hours."]}}